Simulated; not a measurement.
{"title": "AsCl₃(g) → AsCl₂* + Cl*, at the two atoms of one dimer (bare Ge and bare Ge) on otherwise H-covered Ge(001)-2×1", "sort": "dissociative adsorption", "process": "epitaxy on Ge from the vapour, or its doping, pretreatment or contamination", "equation": "AsCl₃(g) → AsCl₂* + Cl*", "surface": "H-covered Ge(001)-2×1: rows of dimers, eight to a cell. Each dangling bond bears H, except at the reacting site. The site is the two atoms of one dimer (Ge and Ge), which are bare. What it costs to uncover a site isn't counted. In the equation, * marks a group on the surface.", "molecules": ["arsenic trichloride"], "series": [{"series": "dissociative adsorption, as the reaction changes (crystal: Ge; face: (001)-2×1; cover of the other sites: H; at the two atoms of one dimer (bare Ge and bare Ge))", "what_changes": "the reaction", "here": "AsCl₃(g) → AsCl₂* + Cl*"}, {"series": "dissociative adsorption, as the crystal changes (reaction: AsCl₃(g) → AsCl₂* + Cl*; face: (001)-2×1; cover of the other sites: H; site: the two atoms of one dimer)", "what_changes": "the crystal", "here": "Ge, at the two atoms of one dimer (bare Ge and bare Ge)"}, {"series": "dissociative adsorption, as the face changes (reaction: AsCl₃(g) → AsCl₂* + Cl*; crystal: Ge; cover of the other sites: H)", "what_changes": "the face", "here": "(001)-2×1, at the two atoms of one dimer (bare Ge and bare Ge)"}], "method": {"slab": "The slab has 7 atomic layers, and was built at the bulk's r²SCAN+rVV10 lattice constants. Its lowest two layers are held, as is the underside's ending of H. The top's reconstruction and cover were chosen, and weren't tested against others. For this record DFT relaxed all but the 64 held atoms of the slab's 158 (Ge₁₁₂H₄₆), in a periodic cell of 16.00 by 16.00 Å at 90° (2.56 nm²) that is 27.5 Å high.", "dft": "Plane-wave PAW DFT in our DFT code, with a cutoff of 510 eV (around which the plane waves fade out), the single k-point (0.25, 0.25), Gaussian smearing of 0.02 eV and a dipole correction. Each gas is one molecule in a box, at the same cutoff. Structures were converged on r²SCAN+rVV10's own forces, to 0.03 eV/Å unless a doubt says otherwise, by our optimiser, in which a learned potential only chooses the next point. Each energy is then a single point with a search for lower electronic states, magnetic ones included. The values in HSE06-D3(BJ), rev-vdW-DF2 and RPBE are such single points on r²SCAN+rVV10's structures, and not those methods' own minima or saddles. RPBE has no dispersion term, so can put a state that dispersion binds, as it does a large adsorbed molecule, far too high.", "search": "Paths were searched with the potential PET-MAD (PET-MAD-S 1.6, learned from r²SCAN without spin), with D3(BJ) added. From 2 choices of reacting atoms it relaxed 112 poses with the bonds half made, tried to climb from 18 of them to saddles, and drove the bonds from 10 other starts, and found 8 paths, repeats included. 2 of the lowest paths were then tried in DFT. The record gives one that runs downhill from the gas if there is one, and otherwise the lowest, preferring those without side reactions. Each saddle has a negative curvature in DFT, and was followed down on both sides. A lower path, or another reaction altogether, may exist. Any barrier between the gas and the path's start wasn't searched for in DFT.", "clusters": "A value “on a cluster” is the slab's in HSE06-D3(BJ), plus the named method's less HSE06-D3(BJ)'s on H12AsCl3Ge9, which is cut from each structure around the reacting atoms, with H on its 12 cut bonds. A gas is its own cluster. Those runs are our DFT code's, all-electron and scalar-relativistic, with the functionals in x2c-TZVPPall with added diffuse functions, and with no counterpoise correction. Whatever the cluster leaves out, such as most of a molecule's binding by dispersion, stays the hybrid's. As a test of the cut, the change from r²SCAN+rVV10 to HSE06-D3(BJ) in the reaction energy differs by 0.12 eV between cluster and slab, or 5% of that value.", "zero_point_terms": "They are harmonic, from the vibrations of 10 atoms at and around the reacting bonds, with all the others held. Each is for r²SCAN+rVV10's own states, and needn't suit a method whose value is between others.", "warnings": "The optimiser's points go through the program's interface for dynamics, which can warn of a trajectory's energy whenever the search jumps to an unrelated structure. A real change of electronic state at a given structure shows against its single point, and is then listed as a doubt."}, "known_errors": ["This sort of step missed our check against measurements. Against 3 measured activation energies of hydrides' and HCl's sticking on Si(001) and Ge(001), with zero-point terms added and the lowest of our mechanisms for each, r²SCAN+rVV10 was off by 0.33 eV on average (98% of their mean size), and too low in each. On the same structures the error was 0.26 eV (77%) in HSE06-D3(BJ), 0.21 eV (62%) in rev-vdW-DF2, 0.19 eV (57%) in RPBE. An apparent activation energy of sticking is only a rough measure of the saddle's energy from the gas.", "In 94 random steps of this kind, a second search with two to four times the tries found a path more than 0.1 eV lower, or one with no barrier, in 6, where barriers averaged 1.0 eV. Six slower ones hadn't ended, and neither search can find a mechanism that wasn't among its routes.", "On our structures, mostly of non-metals, VASP's single points repeated 133 of r²SCAN+rVV10's barriers to 0.008 eV on average (1% of their mean size), and 159 reaction energies to 0.012 eV (1%). A finer k-mesh moved such values by under 0.01 eV on average (under 1%), and by 0.17 eV at most.", "Energies are electronic ones, extrapolated to no smearing, with no zero-point, thermal or entropy terms and no spin–orbit coupling. They hold for this slab and coverage, and the slab's size wasn't varied for this case."], "doubts": ["Some of these results are doubtful; see the notes after them."], "reacting_bonds": {"site_and_mechanism": "AsCl₂ goes to a surface Ge atom and Cl to the other", "bonds_to_form": ["As159–Ge12", "Cl160–Ge11"], "bonds_to_break": ["As159–Cl160"]}, "outcome": "One saddle was found on the path.", "values": [{"quantity": "barrier", "definition": "The energy of the saddle less that of the path's start.", "eV": {"r²SCAN+rVV10": 0.06, "HSE06-D3(BJ)": 0.09, "rev-vdW-DF2": 0.02, "RPBE": 0.04, "ωB97M-V on a cluster": 0.15}, "agreement": "The slab's 3 methods with dispersion span 0.07 eV.", "zero_point_term_to_add_eV": {"r²SCAN+rVV10": -0.01}}, {"quantity": "saddle's energy from the gas", "definition": "The energy of the saddle less that of the reactants apart. It's negative where the saddle lies below the gas's level.", "eV": {"r²SCAN+rVV10": -0.59, "HSE06-D3(BJ)": -0.67, "rev-vdW-DF2": -0.54, "RPBE": 0.07, "ωB97M-V on a cluster": -0.45}, "agreement": "The slab's 3 methods with dispersion agree on the sign, and span 0.13 eV, or 22% of r²SCAN+rVV10's value. RPBE, without dispersion, has the opposite sign to r²SCAN+rVV10.", "zero_point_term_to_add_eV": {"r²SCAN+rVV10": 0.0}}, {"quantity": "reverse barrier", "definition": "The energy of the saddle less that of the path's end.", "eV": {"r²SCAN+rVV10": 1.91, "HSE06-D3(BJ)": 2.05, "rev-vdW-DF2": 1.54, "RPBE": 1.28, "ωB97M-V on a cluster": 2.23}, "agreement": "The slab's 3 methods with dispersion span 0.51 eV, or 27% of r²SCAN+rVV10's value.", "zero_point_term_to_add_eV": {"r²SCAN+rVV10": -0.03}}, {"quantity": "largest rise", "definition": "Each method's own largest rise from one state to a later one, between the reactants and the products, among the states that it calculated. In r²SCAN+rVV10 it's from the path's start to the saddle.", "eV": {"r²SCAN+rVV10": 0.06, "HSE06-D3(BJ)": 0.09, "rev-vdW-DF2": 0.02, "RPBE": 0.07, "ωB97M-V on a cluster": 0.15}, "agreement": "The slab's 3 methods with dispersion span 0.07 eV.", "zero_point_term_to_add_eV": {"r²SCAN+rVV10": -0.01}}, {"quantity": "adsorption energy", "definition": "The energy of the path's start less that of the reactants apart. It's negative where the gas binds, before it reacts. Only places near the reacting sites were searched.", "eV": {"r²SCAN+rVV10": -0.65, "HSE06-D3(BJ)": -0.76, "rev-vdW-DF2": -0.56, "RPBE": 0.04, "ωB97M-V on a cluster": -0.61}, "agreement": "The slab's 3 methods with dispersion agree on the sign, and span 0.20 eV, or 31% of r²SCAN+rVV10's value. RPBE, without dispersion, has the opposite sign to r²SCAN+rVV10.", "zero_point_term_to_add_eV": {"r²SCAN+rVV10": 0.01}}, {"quantity": "reaction energy", "definition": "The energy of the path's end less that of the reactants apart. It's negative where the step releases energy. The product is the minimum in which this path ends, and may not be the lowest.", "eV": {"r²SCAN+rVV10": -2.5, "HSE06-D3(BJ)": -2.73, "rev-vdW-DF2": -2.08, "RPBE": -1.2, "ωB97M-V on a cluster": -2.68}, "agreement": "The slab's 3 methods with dispersion agree on the sign, and span 0.65 eV, or 26% of r²SCAN+rVV10's value. RPBE, without dispersion, has the same sign as r²SCAN+rVV10.", "zero_point_term_to_add_eV": {"r²SCAN+rVV10": 0.03}}], "rate_constants": {"about": "log₁₀ of rates in s⁻¹ over one saddle at one site, by harmonic transition-state theory. Each takes its method's energies, and r²SCAN+rVV10's quantum vibrations of the atoms that the zero-point terms cover, with those under 50 cm⁻¹ raised to that. The spread is that of the methods with dispersion. It isn't the whole error, since tunnelling, other paths, anharmonic motion and the other atoms' entropy are left out. None is given where a barrier is too low for the theory, or from a molecule that the method binds by under 3kT. They haven't been checked against measurements, and aren't rates of growth or etching.", "tables": [{"of": "From the gas over the saddle. It's for a free site and an ideal gas at 1 Torr, and holds while adsorbed molecules mostly desorb again. None is given where they would mostly fill the site.", "rates": [{"celsius": 300, "log10_per_second": {"r²SCAN+rVV10": null, "HSE06-D3(BJ)": null, "rev-vdW-DF2": null, "RPBE": -0.3, "ωB97M-V on a cluster": 4.3}}, {"celsius": 400, "log10_per_second": {"r²SCAN+rVV10": null, "HSE06-D3(BJ)": null, "rev-vdW-DF2": null, "RPBE": -0.1, "ωB97M-V on a cluster": 3.9}}, {"celsius": 500, "log10_per_second": {"r²SCAN+rVV10": 4.5, "HSE06-D3(BJ)": null, "rev-vdW-DF2": 4.1, "RPBE": 0.1, "ωB97M-V on a cluster": 3.5}}]}, {"of": "From the path's start over the saddle. The molecule can desorb instead, so this doesn't rank gases by how readily they react.", "rates": [{"celsius": 300, "log10_per_second": {"r²SCAN+rVV10": 11.9, "HSE06-D3(BJ)": 11.6, "rev-vdW-DF2": null, "RPBE": null, "ωB97M-V on a cluster": 11.0}}, {"celsius": 400, "log10_per_second": {"r²SCAN+rVV10": 11.9, "HSE06-D3(BJ)": 11.7, "rev-vdW-DF2": null, "RPBE": null, "ωB97M-V on a cluster": 11.2}}, {"celsius": 500, "log10_per_second": {"r²SCAN+rVV10": 12.0, "HSE06-D3(BJ)": 11.8, "rev-vdW-DF2": null, "RPBE": null, "ωB97M-V on a cluster": 11.4}}]}, {"of": "Backwards from the path's end over the saddle.", "rates": [{"celsius": 300, "log10_per_second": {"r²SCAN+rVV10": -3.9, "HSE06-D3(BJ)": -5.2, "rev-vdW-DF2": -0.7, "RPBE": 1.6, "ωB97M-V on a cluster": -6.7}, "spread_in_decades": 6.0}, {"celsius": 400, "log10_per_second": {"r²SCAN+rVV10": -1.4, "HSE06-D3(BJ)": -2.5, "rev-vdW-DF2": 1.4, "RPBE": 3.3, "ωB97M-V on a cluster": -3.8}, "spread_in_decades": 5.2}, {"celsius": 500, "log10_per_second": {"r²SCAN+rVV10": 0.4, "HSE06-D3(BJ)": -0.5, "rev-vdW-DF2": 2.8, "RPBE": 4.5, "ωB97M-V on a cluster": -1.7}, "spread_in_decades": 4.5}]}]}, "notes": ["In the potential, 1 of the 8 paths that were found reached the product with no saddle."], "states": {"about": "All of these are r²SCAN+rVV10's, unless a key names another method. An atom's number is its place in the cell, and a bonded neighbour is any atom within about 1.3 times the sum of the covalent radii, which at a saddle can be a mere contact. Energies count from the surface before the step, with any arriving gas far away. An imaginary wavenumber is from DFT's curvature along a direction that the optimiser's model gave, so its size is a lower limit. Bader's charges are left out where their basins were doubtful, and on a slab with covalent bonds between like atoms, where their signs can mislead. Löwdin's are on another scale, and are too positive by the electrons that their orbitals miss, as their mean shows. A slab's gap and edges are those of the whole thin slab at its k-points, surface states and underside included, so they aren't the material's own. Those points omit Γ, so they can overstate even the slab's gap, and serve only to compare states. Where a molecule has no bound empty level, its LUMO is a state of its box. The dipole is the whole cell's, and is positive where its positive end is on top.", "in_order": [{"state": "the surface before the step", "is": "a minimum", "bonded_neighbours_Å": {"Ge11": "Ge23 2.43, Ge27 2.44, Ge12 2.50", "Ge12": "Ge11 2.50, Ge28 2.52, Ge24 2.52"}, "loewdin_charges_e": {"Ge11": 0.21, "Ge12": -0.1, "mean of all atoms": 0.03}, "gap_eV": {"r²SCAN+rVV10": 1.12, "HSE06-D3(BJ)": 1.5}, "band_edges_from_the_vacuum_eV": {"r²SCAN+rVV10": {"highest_filled": -5.08, "lowest_empty": -3.97}, "HSE06-D3(BJ)": {"highest_filled": -5.24, "lowest_empty": -3.74}}, "dipole_e_Å": 0.15}, {"state": "the arriving gas", "is": "a molecule of AsCl₃", "lengths_Å": {"As159–Cl160": 2.18}, "bonded_neighbours_Å": {"As159": "Cl160 2.18, Cl161 2.18, Cl162 2.18", "Cl160": "As159 2.18"}, "loewdin_charges_e": {"As159": 0.83, "Cl160": -0.2, "mean of all atoms": 0.06}, "homo_lumo_gap_eV": {"r²SCAN+rVV10": 5.17, "HSE06-D3(BJ)": 5.93}}, {"state": "the path's start", "is": "a minimum", "energy_eV": -0.65, "lengths_Å": {"As159–Ge12": 3.06, "Cl160–Ge11": 2.54, "As159–Cl160": 2.31}, "bonded_neighbours_Å": {"Ge11": "Ge23 2.44, Ge27 2.44, Ge12 2.52, Cl160 2.54", "Ge12": "Ge24 2.49, Ge28 2.50, Ge11 2.52", "As159": "Cl161 2.16, Cl162 2.25, Cl160 2.31", "Cl160": "As159 2.31, Ge11 2.54"}, "loewdin_charges_e": {"Ge11": 0.22, "Ge12": -0.17, "As159": 0.8, "Cl160": -0.11, "mean of all atoms": 0.03}, "gap_eV": {"r²SCAN+rVV10": 1.52, "HSE06-D3(BJ)": 1.99}, "dipole_e_Å": -0.06}, {"state": "the saddle", "is": "a saddle", "energy_eV": -0.59, "lengths_Å": {"As159–Ge12": 2.92, "Cl160–Ge11": 2.5, "As159–Cl160": 2.41}, "angles_deg": {"Cl160–As159–Ge12": 94, "As159–Cl160–Ge11": 88}, "imaginary_wavenumber_per_cm": 74, "bonded_neighbours_Å": {"Ge11": "Ge23 2.45, Ge27 2.45, Ge12 2.57, Cl160 2.50", "Ge12": "Ge24 2.49, Ge28 2.50, Ge11 2.57, As159 2.92", "As159": "Cl161 2.17, Cl162 2.26, Cl160 2.41, Ge12 2.92", "Cl160": "As159 2.41, Ge11 2.50"}, "loewdin_charges_e": {"Ge11": 0.22, "Ge12": -0.15, "As159": 0.78, "Cl160": -0.15, "mean of all atoms": 0.03}, "gap_eV": {"r²SCAN+rVV10": 1.32, "HSE06-D3(BJ)": 1.76}, "dipole_e_Å": -0.14}, {"state": "the path's end", "is": "a minimum", "energy_eV": -2.5, "lengths_Å": {"As159–Ge12": 2.5, "Cl160–Ge11": 2.2, "As159–Cl160": 4.2}, "bonded_neighbours_Å": {"Ge11": "Cl160 2.20, Ge23 2.46, Ge27 2.46, Ge12 2.52", "Ge12": "Ge28 2.45, Ge24 2.45, Ge11 2.52, As159 2.50", "As159": "Cl162 2.20, Cl161 2.21, Ge12 2.50", "Cl160": "Ge11 2.20"}, "loewdin_charges_e": {"Ge11": 0.3, "Ge12": 0.02, "As159": 0.55, "Cl160": -0.28, "mean of all atoms": 0.03}, "gap_eV": {"r²SCAN+rVV10": 1.77, "HSE06-D3(BJ)": 2.16}, "dipole_e_Å": -0.05}]}, "structures": {"about": "Positions in Å of the reacting groups and the atoms that hold them, with the vacuum along +z. The slab is periodic in its plane, so two bonded atoms may be printed a cell apart. The minima and saddles are r²SCAN+rVV10's.", "the path's start": "Ge11 8.98 8.00 15.04; Ge12 11.43 7.99 15.63; Ge23 8.10 5.95 14.04; Ge24 11.89 6.07 14.10; Ge27 8.10 10.06 14.07; Ge28 11.89 9.93 14.13; As159 10.31 7.76 18.47; Cl160 8.23 7.87 17.47; Cl161 10.68 9.89 18.64; Cl162 9.39 7.49 20.51", "the saddle": "Ge11 8.95 7.99 15.09; Ge12 11.47 7.99 15.62; Ge23 8.11 5.96 14.03; Ge24 11.88 6.06 14.10; Ge27 8.10 10.05 14.06; Ge28 11.89 9.95 14.12; As159 10.22 7.62 18.23; Cl160 7.98 7.90 17.39; Cl161 10.53 9.74 18.56; Cl162 10.01 7.08 20.41", "the path's end": "Ge11 8.79 8.00 15.27; Ge12 11.31 8.00 15.28; Ge23 8.11 5.97 14.06; Ge24 11.90 5.97 14.06; Ge27 8.11 10.03 14.07; Ge28 11.90 10.03 14.06; As159 12.29 8.01 17.58; Cl160 8.10 8.00 17.36; Cl161 13.69 9.67 17.21; Cl162 13.68 6.33 17.23"}, "notes_on_the_results": {"doubts": ["One of the potential's lowest adsorbed complexes reacted as DFT relaxed it, by this step or another, so there may be a way with no barrier, or a deeper well before the saddle."]}, "run_times": ["relaxations with the learned potential PET-MAD and D3(BJ) (158 atoms): 27 s on 8 vCPUs (Intel Xeon).", "search for the step's paths with the learned potential PET-MAD and D3(BJ) (162 atoms): 3,510 s on 16 vCPUs (AMD EPYC).", "r²SCAN+rVV10 relaxation in our DFT code, with the learned potential PET-MAD choosing the steps, 3 runs (158 to 162 atoms): 108 to 1,369 s each on 16 vCPUs (AMD EPYC, AMD EPYC 9755, Intel Xeon 6975P-C).", "r²SCAN+rVV10 single point in our DFT code, with a search for lower electronic states, 6 runs (158 to 162 atoms): 234 to 505 s each on 16 vCPUs (AMD EPYC, Intel Xeon).", "r²SCAN+rVV10 relaxation of a molecule in our DFT code, with the learned potential PET-MAD choosing the steps (4 atoms): 27 s on 8 vCPUs (AMD EPYC).", "r²SCAN+rVV10 single point of a molecule in our DFT code, with a search for lower electronic states (4 atoms): 27 s on 8 vCPUs (AMD EPYC).", "r²SCAN+rVV10 search for saddles and their ends in our DFT code, with the learned potential PET-MAD choosing the steps (162 atoms): 25,357 s on 16 vCPUs (Intel Xeon).", "rev-vdW-DF2 single point of a molecule in our DFT code, with a search for lower electronic states (4 atoms): 19 s on 8 vCPUs (AMD EPYC).", "RPBE single point of a molecule in our DFT code, with a search for lower electronic states (4 atoms): 6 s on 8 vCPUs (AMD EPYC).", "HSE06-D3(BJ) single point of a molecule in our DFT code, with a search for lower electronic states (4 atoms): 12 s on 8 vCPUs (AMD EPYC).", "rev-vdW-DF2 single point in our DFT code, with a search for lower electronic states (158 atoms): 143 s on 16 vCPUs (AMD EPYC).", "RPBE single point in our DFT code, with a search for lower electronic states (158 atoms): 138 s on 16 vCPUs (AMD EPYC).", "HSE06-D3(BJ) single point in our DFT code, with a search for lower electronic states (158 atoms): 40 s on one H200.", "rev-vdW-DF2 single points on 3 structures in our DFT code, with a search for lower electronic states (162 atoms): 976 s on 16 vCPUs (Intel Xeon).", "RPBE single points on 3 structures in our DFT code, with a search for lower electronic states (162 atoms): 672 s on 16 vCPUs (AMD EPYC).", "HSE06-D3(BJ) single points on 3 structures in our DFT code, with a search for lower electronic states (162 atoms): 138 s on one H100.", "r²SCAN+rVV10 force constants by finite differences in our DFT code, 4 runs (158 to 162 atoms): 803 to 3,497 s each on 16 vCPUs (AMD EPYC, Intel Xeon).", "r²SCAN+rVV10 force constants by finite differences in our DFT code (4 atoms): 64 s on 8 vCPUs (AMD EPYC).", "single points of a molecule or a capped cluster in HSE06-D3(BJ), ωB97M-V, r²SCAN+rVV10, in a triple-zeta basis, in our DFT code, 2 runs (4 to 21 atoms): 5 to 26 s each on 8 vCPUs (AMD EPYC).", "single points of a molecule or a capped cluster in HSE06-D3(BJ), ωB97M-V, r²SCAN+rVV10, in a triple-zeta basis, in our DFT code, 3 runs (25 atoms): 38 to 53 s each on 16 vCPUs (AMD EPYC, Intel Xeon, Intel Xeon 6975P-C)."]}